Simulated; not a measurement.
{"formula": "Ca3Y", "space_group": "R-3m", "property": "plasma frequency and Fermi velocity", "method": {"name": "r²SCAN", "program": "The DFT code and BoltzTraP2 26.3.1", "known_error": "In our tests on 28 metals, its plasma frequencies missed the measured ones by 13% in the median and were mostly too high, most of all in the magnets Fe and FeSn, at 1.7 and 2.6 times the measured."}, "notes": ["BoltzTraP2 interpolated the bands from 564 irreducible k-points. The sums over the Fermi surface are at 300 K, without spin–orbit coupling. The plasma frequency is Drude's, unscreened. All electrons are taken to have one mean free path λ, which isn't calculated. Correlations that make electrons heavier are left out.", "These are the figures of the magnetic order that is given, and can change much with that order.", "The remaining notes are on the crystal's structure and ground state.", "r²SCAN can give a metal moments that are too large, or that the real one lacks, and can choose the wrong order."], "caution": "The crystal's structure or ground state is in some doubt; see the notes after the results.", "values": {"plasma_frequency_eV": 1.92, "rms_fermi_velocity_1e5_m_per_s": 2.49, "resistivity_times_mean_free_path_1e-16_ohm_m2": 38.5, "lowest_plasma_frequency_eV": 1.29, "highest_plasma_frequency_eV": 2.16, "resistivity_times_mean_free_path_along_best_axis_1e-16_ohm_m2": 33.4, "resistivity_times_mean_free_path_along_worst_axis_1e-16_ohm_m2": 55.0}, "structure": {"cell": {"a": 3.821, "c": 38.22}, "sites": [["Ca", "3a", 0, 0, 0], ["Ca", "6c", 0, 0, 0.2467], ["Y", "3b", 0, 0, 0.5]], "relaxed_in": "r²SCAN", "starting_structure": "a calculated one from the Alexandria database"}, "ground_state": {"method": "r²SCAN", "program": "dft", "energy_above_hull_meV_per_atom": 65, "magnetic_order": "antiferromagnetic"}, "notes_on_the_results": {"notes": ["The plasma frequency is 2.16 eV in the ab plane and 1.29 along c, with a root mean square of 1.92. On their own k-mesh, these sums have 0.92 states per eV and atom at the Fermi level.", "The resistivity times λ is 33.4 × 10⁻¹⁶ Ω m² in the ab plane and 55.0 along c, with a harmonic mean of 38.5.", "The remaining notes are on the crystal's structure and ground state.", "Another structure of this formula, one from Alexandria in space group P4/nmm, lies 29 meV per atom below the crystal."]}, "run_times": {"this_property": ["r²SCAN single point with band energies, 7 runs (8 atoms, 361 k-points, spin-polarised): from 12 s (bands at 33 k-points) to 81 s (bands at 320 k-points) on 16 vCPUs, summing to 5.2 min.", "BoltzTraP2, band interpolation and Boltzmann transport, 4 runs (8 atoms): from 5 s (22 bands, 33 irreducible k-points) to 8 s (24 bands, 564 irreducible k-points) on 4 vCPUs (AMD EPYC), summing to 25 s.", "Together these used 85 vCPU-minutes."]}}